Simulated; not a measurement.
{"formula": "ZrTa2B6", "space_group": "P6/mmm", "property": "relaxed structure and formation energy", "method": {"name": "r²SCAN", "program": "dft", "known_error": "On alloys and other crystals with few anions or none in our tests, it missed measured formation enthalpies by 0.05 eV per atom and volumes by 1.5% on average. Its competing phases and elements may have used any of our builds. Put on one zero, their energies agreed within 0.13 meV per atom in nine of ten, but about one magnetic run in fifty ended in another state."}, "notes": ["A learned potential took the relaxation's first steps, and DFT finished it. No distortion of lower symmetry was looked for, except any that an order of spins or orbitals brings, so the crystal may be unstable against one.", "The values with spin–orbit coupling rest on a further run, with no atom moved. All the others leave it out.", "The hull is built from a list of measured and predicted phases of these elements, in the same method. Most of those were relaxed by a learned potential and then loosely by DFT, which in a few left the potential's cell as it was.", "In our tests the cohesive energies of 22 transition metals missed by 0.4 eV per atom on average, and a compound carries its elements' errors in proportion.", "The states at the Fermi level are averaged over about 0.1 eV.", "The formation energy is relative to ω-Zr (lower in r²SCAN than its usual form), bcc Ta and α-rhombohedral B.", "Our list of phases has no other structure of this formula, so none was compared."], "structure": {"cell": {"a": 5.395, "c": 3.376}, "sites": [["Zr", "1a", 0, 0, 0], ["Ta", "2c", "1/3", "2/3", 0], ["B", "6k", 0.3361, 0, 0.5]], "relaxed_in": "r²SCAN", "before_relaxation": {"source": "a calculated one from the Alexandria database", "space_group": "P6/mmm", "cell": {"a": 5.416, "c": 3.394}, "sites": [["Zr", "1a", 0, 0, 0], ["Ta", "2c", "1/3", "2/3", 0], ["B", "6k", 0.3363, 0, 0.5]]}}, "values": {"formation_energy_eV_per_atom": -0.813, "energy_above_hull_meV_per_atom": 38, "cohesive_energy_eV_per_atom": 7.34, "band_gap_eV": 0.0, "states_at_fermi_level_per_eV_per_atom": 0.24, "unenhanced_sommerfeld_coefficient_mJ_per_K2_per_mol_of_atoms": 0.56, "density_g_per_cm3": 10.11, "volume_Å3_per_atom": 9.46, "magnetic_order": "none", "formation_energy_with_spin_orbit_eV_per_atom": -0.808, "band_gap_with_spin_orbit_eV": 0.0, "states_at_fermi_level_with_spin_orbit_per_eV_per_atom": 0.24, "dimensions_of_bonding": 3, "is_polar": false, "nearest_neighbours_Å": {"B–B": 1.77, "Ta–B": 2.46, "Zr–B": 2.48}, "neighbours": {"Zr": "12 B at 2.48 Å, 6 Ta at 3.11 Å and 2 Zr at 3.38 Å", "Ta": "12 B at 2.46 Å, 3 Zr at 3.11 Å and 5 Ta (3 at 3.11 and 2 at 3.38 Å)", "B": "3 B (1 at 1.77 and 2 at 1.81 Å), 4 Ta at 2.46 Å and 2 Zr at 2.48 Å"}, "lowest_mixture_of_other_formulas": [{"formula": "Ta5B12", "space_group": "R-3m", "share_of_atoms": 0.472, "formation_energy_eV_per_atom": -0.711, "structure_is_from": "our own calculations"}, {"formula": "ZrB2", "space_group": "P6/mmm", "share_of_atoms": 0.333, "formation_energy_eV_per_atom": -1.063, "structure_is_from": "the Materials Project"}, {"formula": "Ta3B4", "space_group": "Immm", "share_of_atoms": 0.194, "formation_energy_eV_per_atom": -0.827, "structure_is_from": "the Materials Project"}], "energy_above_that_mixture_meV_per_atom": 38}, "notes_on_the_results": {"notes": ["The relaxed crystal is itself among the listed phases, one from Alexandria.", "No lower state came from starting with parallel spins."]}, "run_times": {"relaxation_and_ground_state": ["The learned potential PET-MAD, first guess at the structure, which DFT may not use (9 atoms): 16 s on 4 vCPUs (AMD EPYC).", "r²SCAN single point, 5 runs (9 atoms): from 4 s (539 k-points, spin-polarised, light settings) to 10 s (539 k-points, light settings) on 4 vCPUs (Intel Xeon), summing to 36 s.", "r²SCAN relaxation, 2 runs (9 atoms, 6 steps): 8 s (539 k-points) and 29 s (1,215 k-points) on 4 vCPUs (Intel Xeon).", "r²SCAN single point with band energies (9 atoms, 768 k-points, bands at 204 k-points): 2 s on one H100 GPU.", "r²SCAN single point with density of states (9 atoms, 243 k-points, 1,944-point k-mesh for the density of states): 10 s on 4 vCPUs (AMD EPYC).", "r²SCAN+SOC single point with density of states (9 atoms, 243 k-points, 1,944-point k-mesh for the density of states): 24 s on 4 vCPUs (AMD EPYC).", "Together these used 8.2 vCPU-minutes and 2 s of an H100."]}}